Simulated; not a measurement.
{"formula": "SrPdSn3", "space_group": "I4mm", "property": "relaxed structure and formation energy", "method": {"name": "r²SCAN", "program": "dft", "known_error": "On alloys and other crystals with few anions or none in our tests, it missed measured formation enthalpies by 0.05 eV per atom and volumes by 1.5% on average."}, "notes": ["A learned potential took the relaxation's first steps, and DFT finished it. No distortion of lower symmetry was looked for, except any that an order of spins or orbitals brings, so the crystal may be unstable against one.", "The values with spin–orbit coupling rest on a further run, with no atom moved. All the others leave it out.", "The hull is built from a list of measured and predicted phases of these elements, in the same method. Most of those were relaxed by a learned potential and then loosely by DFT, which in a few left the potential's cell as it was.", "In our tests the cohesive energies of 22 transition metals missed by 0.4 eV per atom on average, and a compound carries its elements' errors in proportion.", "The states at the Fermi level are averaged over about 0.1 eV.", "A label such as Sn1 counts that element's sites, in the structure's order.", "Our list of phases has no other structure of this formula, so none was compared.", "r²SCAN puts grey tin, the reference for Sn, about 0.1 eV per atom too far below white tin, the metal (against the real difference in Mehl et al., arXiv:2010.07168). So a metal's formation energy can be about 0.1 eV too high for each Sn atom, as our fit to measured intermetallics also finds, with a wide scatter. That changes its energy above the hull only where elemental Sn is a competing phase."], "structure": {"cell": {"a": 4.831, "c": 11.287}, "sites": [["Sr", "2a", 0, 0, 0], ["Pd", "2a", 0, 0, 0.3533], ["Sn", "2a", 0, 0, 0.5847], ["Sn", "4b", 0, 0.5, 0.2497]], "relaxed_in": "r²SCAN", "before_relaxation": {"source": "a measured one from the Crystallography Open Database", "space_group": "I4mm", "cell": {"a": 4.79, "c": 11.23}, "sites": [["Sr", "2a", 0, 0, 0], ["Pd", "2a", 0, 0, 0.358], ["Sn", "2a", 0, 0, 0.591], ["Sn", "4b", 0, 0.5, 0.255]]}}, "values": {"formation_energy_eV_per_atom": -0.591, "energy_above_hull_meV_per_atom": 0, "cohesive_energy_eV_per_atom": 3.73, "band_gap_eV": 0.0, "states_at_fermi_level_per_eV_per_atom": 0.36, "unenhanced_sommerfeld_coefficient_mJ_per_K2_per_mol_of_atoms": 0.85, "density_g_per_cm3": 6.94, "volume_Å3_per_atom": 26.34, "magnetic_order": "none", "formation_energy_with_spin_orbit_eV_per_atom": -0.589, "band_gap_with_spin_orbit_eV": 0.0, "states_at_fermi_level_with_spin_orbit_per_eV_per_atom": 0.35, "dimensions_of_bonding": 3, "is_polar": true, "nearest_neighbours_Å": {"Pd–Sn": 2.61, "Sr–Sn": 3.55}, "neighbours": {"Sr": "12 Sn (4 at 3.55, 4 at 3.71 and 4 at 3.72 Å) and 4 Pd at 3.80 Å", "Pd": "5 Sn (1 at 2.61 and 4 at 2.68 Å) and 4 Sr at 3.80 Å", "Sn1": "1 Pd at 2.61 Å, 4 Sn at 3.05 Å and 4 Sr at 3.55 Å", "Sn2": "2 Pd at 2.68 Å (128° apart), 6 Sn (2 at 3.05 and 4 at 3.42 Å) and 4 Sr (2 at 3.71 and 2 at 3.72 Å) [distorted cuboctahedron]"}, "lowest_mixture_of_other_formulas": [{"formula": "Sr2Pd3Sn5", "space_group": "Ibam", "share_of_atoms": 0.667, "formation_energy_eV_per_atom": -0.682, "structure_is_from": "OQMD"}, {"formula": "SrSn2", "space_group": "P6_3mc", "share_of_atoms": 0.2, "formation_energy_eV_per_atom": -0.604, "structure_is_by_analogy": true}, {"formula": "Sn", "share_of_atoms": 0.133}], "energy_above_that_mixture_meV_per_atom": -16}, "measured": ["Measured at an unlisted temperature: a = 4.790 Å and c = 11.230 Å (Journal of the Less-Common Metals 70, 1, 1980; COD 1523463). The relaxed volume is 2.2% larger. In the measured cell, the relaxed fractional coordinates put every atom within 0.05 Å of its measured place.", "Measured: volume 25.77 Å³/atom (diffraction)."], "notes_on_the_results": {"notes": ["The formation energy is relative to fcc Sr (ferromagnetic in r²SCAN, unlike the real metal; the moments lower it by about 8 meV per atom), fcc Pd (ferromagnetic in r²SCAN, unlike the real metal; the moments lower it by about 10 meV per atom) and grey Sn.", "The relaxed crystal is itself among the listed phases, one from the Materials Project, and the Materials Project or the COD lists a sample in its space group.", "No moments survive from a start with parallel spins."]}, "run_times": {"relaxation_and_ground_state": ["r²SCAN single point, 4 runs (5 atoms): from 6 s (256 k-points, light settings) to 17 s (256 k-points, spin-polarised, light settings) on 4 vCPUs (AMD EPYC), summing to 46 s.", "r²SCAN relaxation (5 atoms, 288 k-points, 5 steps): 30 s on 4 vCPUs (AMD EPYC).", "r²SCAN single point with band energies (5 atoms, 400 k-points, bands at 153 k-points): 23 s on 4 vCPUs (AMD EPYC).", "r²SCAN single point with density of states (5 atoms, 147 k-points, 1,176-point k-mesh for the density of states): 13 s on 4 vCPUs (AMD EPYC).", "r²SCAN+SOC single point with density of states (5 atoms, 147 k-points, 1,176-point k-mesh for the density of states): 18 s on 16 vCPUs (AMD EPYC).", "Together these used 12 vCPU-minutes."]}}